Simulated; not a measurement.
{"formula": "K3GaSe3", "space_group": "C2/m", "property": "band gap", "method": {"name": "HSE06, without phonons or spin–orbit coupling, but for the values that name the coupling", "program": "dft", "known_error": "In our tests on 150 semiconductors to which it gave 1 to 4 eV, HSE06 missed the measured gap by 0.3 eV on average, and was up to about 1 eV too narrow in ionic ones."}, "notes": ["Coordinates of k are in the reciprocal axes of the conventional cell."], "values": {"band_gap_eV": 3.17, "gap_type": "indirect", "valence_top_at": "zone-boundary point k = (0, 1, 0)", "conduction_bottom_at": "Γ", "least_direct_gap_eV": 3.31, "least_direct_gap_at": "Γ", "band_gap_with_spin_orbit_eV": 3.14}, "structure": {"cell": {"a": 8.806, "b": 13.231, "c": 7.727, "beta": 101.24}, "sites": [["K", "4g", 0, 0.176, 0], ["K", "4h", 0, 0.2419, 0.5], ["K", "4i", 0.3946, 0, 0.1464], ["Ga", "4i", 0.1717, 0, 0.6508], ["Se", "4i", 0.1049, 0, 0.3239], ["Se", "8j", 0.2032, 0.3517, 0.2235]], "relaxed_in": "r²SCAN+rVV10", "starting_structure": "a calculated one from the Alexandria database"}, "ground_state": {"method": "r²SCAN+rVV10", "program": "dft", "energy_above_hull_meV_per_atom": 0, "band_gap_eV": 2.62, "magnetic_order": "none"}, "notes_on_the_results": {"notes": ["The gap with spin–orbit coupling is HSE06's, less the 0.03 eV that the coupling takes from the gap in r²SCAN on this structure."]}, "run_times": {"this_property": ["HSE06 single point with band energies (14 atoms, 3×3×3 k-mesh, bands at 9 k-points): 48 s on 16 vCPUs (Intel Xeon).", "r²SCAN single point (14 atoms, 3×3×3 k-mesh): 17 s on 4 vCPUs (Intel Xeon).", "r²SCAN single point (14 atoms, 96 k-points): 11 s on 16 vCPUs (Intel Xeon).", "r²SCAN single point with band energies (14 atoms, 3×3×3 k-mesh, bands at 44 k-points): 13 s on 16 vCPUs (Intel Xeon).", "r²SCAN single point with band energies (14 atoms, 3×3×3 k-mesh, bands at 10 k-points): 17 s on 4 vCPUs (Intel Xeon).", "r²SCAN+SOC single point with band energies (14 atoms, 3×3×3 k-mesh, with a search for the band edges over many further k-points): 21 s on 16 vCPUs (Intel Xeon).", "Together these used 27 vCPU-minutes.", "Of these, the runs added for a study of the band edges with spin–orbit coupling (methods run: r²SCAN, r²SCAN+SOC) used 14 vCPU-minutes.", "A calculation may also rest on runs that weren't added for it."]}}